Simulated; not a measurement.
{"series": "Ions by the loss of H from CHClX, in the gas", "what_changes": "the ligand X", "about": "These values are gathered from the members' own records, and the series may have further members that aren't given here. A pair of members is compared in the methods that have both. The methods disagree on it if two put it in opposite orders, each by more than any stated margin, and it's otherwise too close to tell if one is within that margin. Signs are counted likewise. A percentage is null where the mean size is within the margin. Agreement between methods doesn't show that they're right.", "quantities": [{"quantity": "the threshold at 0 K of dissociative attachment, with the electron on what is lost, in eV", "methods_and_checks": ["A threshold is the least energy that an electron has to bring for the parts at rest, with no barrier or resonance calculated, and a negative one means that the step gives out energy. Single points in PySCF, in a triple-zeta basis with diffuse functions (quadruple zeta for CCSD(T)), on ωB97X-D3(BJ) structures, with a shared spin–orbit shift and, unless the value is vertical, zero-point energy. A member may never have been made. Each ion has the lowest form that any start reached. Other isomers weren't searched for, and may lie lower. Thresholds of attachment aren't checked against measurements."], "members": [{"member": "e⁻ + CHFCl → CFCl + H⁻ (X = F)", "ωB97M-V": 2.39, "PBE0-D3(BJ)": 2.8, "r²SCAN-D4": 2.72, "B2GP-PLYP-D3(BJ)": 2.77, "CCSD(T)": 2.45}, {"member": "e⁻ + CHClBr → CClBr + H⁻ (X = Br)", "ωB97M-V": 2.91, "PBE0-D3(BJ)": 3.22, "r²SCAN-D4": 3.11, "B2GP-PLYP-D3(BJ)": 3.21, "CCSD(T)": 2.91}, {"member": "e⁻ + CHClI → CClI + H⁻ (X = I)", "ωB97M-V": 3.03, "PBE0-D3(BJ)": 3.29, "r²SCAN-D4": 3.16, "B2GP-PLYP-D3(BJ)": 3.28, "CCSD(T)": 2.99}], "agreement": {"margin": 0.05, "all methods": {"on_each_member's_sign": {"agree": 3, "disagree": 0}, "on_each_pair's_order": {"agree": 2, "disagree": 0, "too_close_to_tell": 1}}, "PBE0-D3(BJ) against ωB97M-V": {"on_each_member's_sign": {"agree": 3, "disagree": 0}, "on_each_pair's_order": {"agree": 3, "disagree": 0}, "mean_difference": 0.327, "mean_absolute_difference_as_percent_of_the_mean_size": 11.8, "mean_absolute_difference_in_changes_between_members_as_percent_of_their_mean_size": 23.4}, "r²SCAN-D4 against ωB97M-V": {"on_each_member's_sign": {"agree": 3, "disagree": 0}, "on_each_pair's_order": {"agree": 2, "disagree": 0, "too_close_to_tell": 1}, "mean_difference": 0.22, "mean_absolute_difference_as_percent_of_the_mean_size": 7.9, "mean_absolute_difference_in_changes_between_members_as_percent_of_their_mean_size": 31.2}, "B2GP-PLYP-D3(BJ) against ωB97M-V": {"on_each_member's_sign": {"agree": 3, "disagree": 0}, "on_each_pair's_order": {"agree": 3, "disagree": 0}, "mean_difference": 0.31, "mean_absolute_difference_as_percent_of_the_mean_size": 11.2, "mean_absolute_difference_in_changes_between_members_as_percent_of_their_mean_size": 20.3}, "CCSD(T) against ωB97M-V": {"on_each_member's_sign": {"agree": 3, "disagree": 0}, "on_each_pair's_order": {"agree": 3, "disagree": 0}, "mean_difference": 0.00667, "mean_absolute_difference_as_percent_of_the_mean_size": 1.2, "mean_absolute_difference_in_changes_between_members_as_percent_of_their_mean_size": 15.6}}}, {"quantity": "the threshold at 0 K of dissociative ionisation, in eV", "methods_and_checks": ["A threshold is the least energy that an electron has to bring for the parts at rest, with no barrier or resonance calculated, and a negative one means that the step gives out energy. Single points in PySCF, in a triple-zeta basis with diffuse functions (quadruple zeta for CCSD(T)), on ωB97X-D3(BJ) structures, with a shared spin–orbit shift and, unless the value is vertical, zero-point energy. A member may never have been made. Each ion has the lowest form that any start reached. Other isomers weren't searched for, and may lie lower. The check that follows covers only the members that are marked as within it. On 16 measured thresholds of dissociative ionisation (of halomethanes, three hydrides and three carbonyls), ωB97M-V is off by a mean of 0.25 eV (2.1%), which passes the limit of 3% that was set beforehand, as do its trends."], "members": [{"member": "e⁻ + CHFCl → CFCl⁺ + H + 2 e⁻ (X = F)", "ωB97M-V": 13.28, "PBE0-D3(BJ)": 13.28, "r²SCAN-D4": 13.23, "B2GP-PLYP-D3(BJ)": 13.26, "CCSD(T)": 13.33}, {"member": "e⁻ + CHClBr → CClBr⁺ + H + 2 e⁻ (X = Br)", "ωB97M-V": 12.65, "PBE0-D3(BJ)": 12.59, "r²SCAN-D4": 12.52, "B2GP-PLYP-D3(BJ)": 12.54, "CCSD(T)": 12.66}, {"member": "e⁻ + CHClI → CClI⁺ + H + 2 e⁻ (X = I)", "ωB97M-V": 12.38, "PBE0-D3(BJ)": 12.29, "r²SCAN-D4": 12.21, "B2GP-PLYP-D3(BJ)": 12.22, "CCSD(T)": 12.32}], "agreement": {"margin": 0.05, "all methods": {"on_each_member's_sign": {"agree": 3, "disagree": 0}, "on_each_pair's_order": {"agree": 3, "disagree": 0}}, "PBE0-D3(BJ) against ωB97M-V": {"on_each_member's_sign": {"agree": 3, "disagree": 0}, "on_each_pair's_order": {"agree": 3, "disagree": 0}, "mean_difference": -0.05, "mean_absolute_difference_as_percent_of_the_mean_size": 0.4, "mean_absolute_difference_in_changes_between_members_as_percent_of_their_mean_size": 10.0}, "r²SCAN-D4 against ωB97M-V": {"on_each_member's_sign": {"agree": 3, "disagree": 0}, "on_each_pair's_order": {"agree": 3, "disagree": 0}, "mean_difference": -0.117, "mean_absolute_difference_as_percent_of_the_mean_size": 0.9, "mean_absolute_difference_in_changes_between_members_as_percent_of_their_mean_size": 13.3}, "B2GP-PLYP-D3(BJ) against ωB97M-V": {"on_each_member's_sign": {"agree": 3, "disagree": 0}, "on_each_pair's_order": {"agree": 3, "disagree": 0}, "mean_difference": -0.0967, "mean_absolute_difference_as_percent_of_the_mean_size": 0.8, "mean_absolute_difference_in_changes_between_members_as_percent_of_their_mean_size": 15.6}, "CCSD(T) against ωB97M-V": {"on_each_member's_sign": {"agree": 3, "disagree": 0}, "on_each_pair's_order": {"agree": 3, "disagree": 0}, "mean_difference": 0.0, "mean_absolute_difference_as_percent_of_the_mean_size": 0.3, "mean_absolute_difference_in_changes_between_members_as_percent_of_their_mean_size": 12.2}}}, {"quantity": "the threshold at 0 K of dissociative attachment, with the electron on what remains, in eV", "methods_and_checks": ["A threshold is the least energy that an electron has to bring for the parts at rest, with no barrier or resonance calculated, and a negative one means that the step gives out energy. Single points in PySCF, in a triple-zeta basis with diffuse functions (quadruple zeta for CCSD(T)), on ωB97X-D3(BJ) structures, with a shared spin–orbit shift and, unless the value is vertical, zero-point energy. A member may never have been made. Each ion has the lowest form that any start reached. Other isomers weren't searched for, and may lie lower. Thresholds of attachment aren't checked against measurements."], "members": [{"member": "e⁻ + CHFCl → CFCl⁻ + H (X = F)", "ωB97M-V": 2.17, "PBE0-D3(BJ)": 2.23, "r²SCAN-D4": 2.15, "B2GP-PLYP-D3(BJ)": 2.18, "CCSD(T)": 2.17}, {"member": "e⁻ + CHClBr → CClBr⁻ + H (X = Br)", "ωB97M-V": 1.96, "PBE0-D3(BJ)": 1.94, "r²SCAN-D4": 1.84, "B2GP-PLYP-D3(BJ)": 1.92, "CCSD(T)": 1.88}, {"member": "e⁻ + CHClI → CClI⁻ + H (X = I)", "ωB97M-V": 1.86, "PBE0-D3(BJ)": 1.82, "r²SCAN-D4": 1.72, "B2GP-PLYP-D3(BJ)": 1.82, "CCSD(T)": 1.78}], "agreement": {"margin": 0.05, "all methods": {"on_each_member's_sign": {"agree": 3, "disagree": 0}, "on_each_pair's_order": {"agree": 3, "disagree": 0}}, "PBE0-D3(BJ) against ωB97M-V": {"on_each_member's_sign": {"agree": 3, "disagree": 0}, "on_each_pair's_order": {"agree": 3, "disagree": 0}, "mean_difference": 0.0, "mean_absolute_difference_as_percent_of_the_mean_size": 2.0, "mean_absolute_difference_in_changes_between_members_as_percent_of_their_mean_size": 32.3}, "r²SCAN-D4 against ωB97M-V": {"on_each_member's_sign": {"agree": 3, "disagree": 0}, "on_each_pair's_order": {"agree": 3, "disagree": 0}, "mean_difference": -0.0933, "mean_absolute_difference_as_percent_of_the_mean_size": 4.7, "mean_absolute_difference_in_changes_between_members_as_percent_of_their_mean_size": 38.7}, "B2GP-PLYP-D3(BJ) against ωB97M-V": {"on_each_member's_sign": {"agree": 3, "disagree": 0}, "on_each_pair's_order": {"agree": 3, "disagree": 0}, "mean_difference": -0.0233, "mean_absolute_difference_as_percent_of_the_mean_size": 1.5, "mean_absolute_difference_in_changes_between_members_as_percent_of_their_mean_size": 16.1}, "CCSD(T) against ωB97M-V": {"on_each_member's_sign": {"agree": 3, "disagree": 0}, "on_each_pair's_order": {"agree": 3, "disagree": 0}, "mean_difference": -0.0533, "mean_absolute_difference_as_percent_of_the_mean_size": 2.7, "mean_absolute_difference_in_changes_between_members_as_percent_of_their_mean_size": 25.8}}}]}